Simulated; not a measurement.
{"formula": "Cs3LiHg2F9", "space_group": "P-3m1", "property": "magnetic ground state among collinear orders", "method": {"name": "r²SCAN", "program": "dft", "known_error": "On oxides and halides that come out as metals without a U in our tests, it told rightly whether a magnet has a net moment or is an antiferromagnet in 25 of 44, and gave moments to 32 of 38 that have no magnetic order. Its competing phases and elements may have used any of our builds. Put on one zero, their energies agreed within 0.13 meV per atom in nine of ten, but about one magnetic run in fifty ended in another state."}, "notes": ["The moments are spins alone, and a site's is that within a sphere whose radius is about 0.4 of its atom's shortest bond.", "A label such as F1 counts that element's sites, in the structure's order.", "The values with spin–orbit coupling rest on a further run, with no atom moved and the spins started along c. All the others leave it out.", "Without a U, r²SCAN can turn an insulating oxide or halide with moments into a metal.", "r²SCAN can give a metal moments that are too large, or that the real one lacks, and can choose the wrong order."], "caution": "Some of these results are doubtful; see the notes after them.", "values": {"magnetic_order": "ferromagnetic", "kind_of_order_is_decided_in_this_method": false, "net_moment_μB_per_formula_unit": 1.0, "magnetisation_T": 0.045, "site_moments_μB": {"Hg": 0.16, "F1": 0.11, "F2": 0.07}, "spin_polarisation_at_fermi_level_percent": -100, "whole_band_gap_of_the_insulating_spin_eV": 3.17, "with_spin_orbit": {"sizes_of_spin_moments_μB": {"Hg": 0.16}, "net_spin_moment_μB_per_formula_unit": 0.97}, "without_it_on_the_same_k_points": {"sizes_of_spin_moments_μB": {"Hg": 0.16}, "net_spin_moment_μB_per_formula_unit": 1.0}, "list_of_orders": [{"order": "parallel spins", "energy_meV_per_magnetic_atom": 0}, {"order": "spins opposed in all of the Hg–Hg pairs at 6.09 Å", "energy_meV_per_magnetic_atom": 1.3}, {"order": "no moments", "energy_meV_per_magnetic_atom": 32}]}, "structure": {"cell": {"a": 6.25, "c": 7.682}, "sites": [["Cs", "1a", 0, 0, 0], ["Cs", "2d", "1/3", "2/3", 0.3422], ["Li", "1b", 0, 0, 0.5], ["Hg", "2d", "1/3", "2/3", 0.8197], ["F", "3e", 0.5, 0, 0], ["F", "6i", 0.1613, 0.8387, 0.6644]], "relaxed_in": "r²SCAN", "starting_structure": "a calculated one from the Alexandria database"}, "ground_state": {"method": "r²SCAN", "program": "dft", "energy_above_hull_meV_per_atom": 17}, "notes_on_the_results": {"notes": ["By their coarse meshes of k-points, the list's energies can be several meV off.", "The polarisation is averaged over about 0.1 eV, and is negative since it favours the minority spin.", "The magnetic order is undecided, since the lowest states are too close to rank with confidence. One of them has opposed spins and no net moment, and the values are for another. The pairs that F bridges at over 140° are Hg–F–Hg at 4.55 Å (180°).", "This is the lowest state found from nine collinear starts. The list's distances and energies, per Hg, are from rougher runs with fewer k-points, on the structure relaxed from parallel spins. With the full k-points, and relaxed only where that promised a gain, the best other state lies 0.6 meV per Hg higher.", "The Hg ions lie on a symmetry axis and, by a rough count from the net moment, may have their d level partly filled, and no run started from a Jahn–Teller distortion that alternates from ion to ion. So r²SCAN could have missed a gap that needs such a distortion, or an order of the orbitals or charges.", "The ground state's Fermi level lies about 0.2 eV below a gap of about 2.7 eV, with 1 hole between them for every 15 atoms. It is a half-metal, with its gap in the majority spin."]}}